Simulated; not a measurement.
{"step": "Ni(CH3N(CH3)CH2C(CH3)O)(dmap)* → Ni(dmap)* + CH3N(CH3)CH2C(CH3)O*", "abbreviations": {"dmap": "1-dimethylamino-2-propoxide, C5H12NO"}, "face": "NiAl(110)", "about": "Part of a network of reactions for the thermal atomic layer deposition of NiAl on itself. The slab was cut from the crystal at rev-vdW-DF2's lattice (a = 2.881 Å), and is 6.2 Å thick, with its lowest 50% of atoms held and Al and Ni outermost. In rev-vdW-DF2 it had the lowest surface energy of 8 endings of 5 low-index faces that aren't polar, each in its smallest cell, at chemical potentials midway between those of the film's equilibria with its two neighbouring solids. In rev-vdW-DF2's tests of this slab with Cl, CO and an adatom, a finer k-mesh than the energies' moved an energy of adsorption by up to 0.02 eV (1.2%), a wider cell (where the site was the same) by 0.01 eV (1.1%), and more held layers by 0.04 eV (2.9%), where the percentages are of those energies' mean size.", "method": "Plane-wave PAW DFT in our DFT code. rev-vdW-DF2 made the structures and vibrations, from starts that learned potentials proposed, and r²SCAN+rVV10, optB88-vdW and RPBE are single points on those structures. optB88-vdW is close kin to rev-vdW-DF2, so their agreement shows little, and RPBE has no dispersion, so it binds large fragments too weakly. A star marks what is adsorbed. Each fragment is alone in its cell on a clean face, where a film that grows is crowded and rough. Energies are electronic, with no zero-point energy unless they say so. The slab is Al56Ni56, with its lowest 56 atoms held, in a cell of 1.64 nm² by 25 Å, with a dipole correction. Its k-mesh is 2×2 shifted for structures and 3×3 for energies, which are extrapolated from a Gaussian smearing of 0.2 eV. Each energy had a search for lower electronic states. rev-vdW-DF2's also tested for a magnet, and the other methods have spin only where it found one. Wavenumbers are with the slab held still, so by the reduced mass the stretch of a bond to one of its atoms is too low, by up to about half where that atom is much the lighter. Reactants and products are each at their lowest found, and apart, from runs that aren't among those timed here. Atoms count as bonded within 1.22 times the sum of their covalent radii plus 0.1 Å, and hollows of different stacking aren't told apart.", "search": "The learned potential PET-MAD began 32 scans, and refined the lowest, which it also tried at 24 other places. Another learned potential climbed from 32 copies of the lowest tops. DFT tried 2 of the lowest paths, and a lower one may exist. Moves between sites and conformers are taken to be faster than the step. One calculator jumped between all these structures, which is the likely cause of any warning on its trajectory's energy.", "known_errors": ["Against 15 barriers of small molecules on Ru, Rh, Ir and NiAl, derived from measurements (three are those of functionals that match molecular beams, one of them RPBE), the mean absolute error was 0.41 eV (46% of the mean size) in rev-vdW-DF2, 0.50 (55%) in r²SCAN+rVV10, 0.35 (39%) in optB88-vdW and 0.16 (18%) in RPBE. On average rev-vdW-DF2 put the 7 from the gas 0.56 eV (77%) too low, the 5 splittings on the surface 0.29 eV (31%) too low and the 3 recombinations 0.28 eV (22%) too high. In rev-vdW-DF2, 29 differences between them of over 0.2 eV (0.87 on average) were 58% off, and 86% had the right sign. So rev-vdW-DF2 missed our pass mark (0.2 eV and 25%, with differences under 50% off and 85% right in sign). RPBE met it. Trends between faces are barely tested. No measured case had a halogen, a precursor or a large ligand, or was on Mo or a silicide.", "In all 26 whole reactions that were checked against tabulated enthalpies (of metal halides, carbonyls and RuO₄), all four methods put the way from the gaseous precursor to the film too far uphill, by a mean 1.6 to 1.9 eV a molecule (47% to 57% of the mean size). Their spread doesn't show this error, and how it's shared among the steps is unknown.", "A random 162 steps were searched again on PET-MAD alone, about three times as hard and from another seed. In rev-vdW-DF2 its top was over 0.1 eV lower (about 14% of a typical barrier) in 24, and that much higher in 11. Only 10 of the lower ones were converged saddles that lead to the products, and those were at most 0.5 eV lower.", "As a test of the program alone, VASP made r²SCAN+rVV10 single points on the same structures for 1099 steps of smaller fragments without spin. Its barriers differed from our DFT code's by a mean 0.004 eV (0.6% of their mean size), and by at most 0.03."], "outcome": "In DFT a rough band between a minimum of the reactants and one of the products showed no saddle above both, so the top is the highest minimum on it.", "top_above_the_reactants_eV": {"rev-vdW-DF2": 0.29, "r²SCAN+rVV10": 0.18, "optB88-vdW": 0.27, "RPBE": 0.24, "range": "0.11 eV, 45% of their mean size (0.11 eV without RPBE)"}, "reaction_energy_eV": {"rev-vdW-DF2": -0.23, "r²SCAN+rVV10": -0.07, "optB88-vdW": -0.23, "RPBE": -0.4, "range": "0.33 eV, 142% of their mean size (0.16 eV without RPBE)", "signs": "agree"}, "rates": {"about": "By transition-state theory, at kT/h over the highest in free energy of the top and the two sides, with no tunnelling, diffusion or count of equivalent paths. Where two fragments meet, a constant is per site, and is to be multiplied by both coverages. The adsorbate's atoms vibrate harmonically on a rigid slab, with imaginary modes and those under 50 cm⁻¹ raised to that, which understates the entropy of what is loosely bound.", "°C": [200, 300, 400], "forward": {"rev-vdW-DF2_zero_point_change_to_the_top_eV": 0.0, "rev-vdW-DF2_prefactor_over_the_top_at_300_°C_per_s": "3.2e+13", "log10_rate_constant_per_s": {"rev-vdW-DF2": [10.3, 11.0, 11.4], "r²SCAN+rVV10": [11.5, 11.9, 12.3], "optB88-vdW": [10.5, 11.1, 11.6], "RPBE": [10.8, 11.4, 11.8], "range": [1.2, 0.9, 0.9], "range_without_RPBE": [1.2, 0.9, 0.9]}}, "backward": {"rev-vdW-DF2_zero_point_change_to_the_top_eV": 0.01, "rev-vdW-DF2_prefactor_over_the_top_at_300_°C_per_s": "1.2e+13", "log10_rate_constant_per_s": {"rev-vdW-DF2": [7.3, 8.4, 9.1], "r²SCAN+rVV10": [10.2, 10.8, 11.2], "optB88-vdW": [7.5, 8.6, 9.3], "RPBE": [6.0, 7.3, 8.2], "range": [4.2, 3.5, 3.0], "range_without_RPBE": [2.9, 2.4, 2.1]}}}, "in_rev-vdW-DF2": {"apart": {"Ni(CH3N(CH3)CH2C(CH3)O)(dmap)*": "Ni to 1 Al and 2 Ni; O to 1 Al (×2); C to 1 Ni; N to 1 Al", "Ni(dmap)*": "Ni to 2 Al and 2 Ni; O to 1 Al", "CH3N(CH3)CH2C(CH3)O*": "C to 1 Ni; O to 2 Al; N to 1 Al"}, "along_the_path": {"before": {"eV_against_the_top_on_the_structures_mesh": -0.28, "parting_Ni1–O26_Å": 1.95, "bonded": "Ni to 1 Al and 2 Ni; O to 1 Al (×2); C to 1 Ni; N to 1 Al"}, "top": {"eV_against_the_top_on_the_structures_mesh": 0.0, "parting_Ni1–O26_Å": 3.1, "bonded": "Ni to 2 Al and 2 Ni; O to 1 Al (×2); C to 1 Ni; N to 1 Al"}, "after": {"eV_against_the_top_on_the_structures_mesh": 0.0, "parting_Ni1–O26_Å": 3.1, "bonded": "Ni to 2 Al and 2 Ni; O to 1 Al (×2); C to 1 Ni; N to 1 Al"}}, "at_the_top": {"bonds_to_the_slab_Å": {"Ni1–Ni(s)": [2.35, 2.46], "Ni1–Al(s)": [2.48, 2.5], "O8–Al(s)": [1.86], "C25–Ni(s)": [2.02], "O26–Al(s)": [1.83], "N30–Al(s)": [2.17]}, "own_bonds_Å": {"C2–C6": 1.52, "Ni1–O8": 1.99, "C6–O8": 1.43, "C6–C9": 1.52, "Ni1–N12": 2.06, "C9–N12": 1.49, "N12–C13": 1.48, "N12–C17": 1.48, "C21–C25": 1.54, "C25–O26": 1.42, "C25–C27": 1.53, "C27–N30": 1.49, "N30–C31": 1.48, "N30–C35": 1.49}, "bader_charge_e": -1.83, "bader_charges_e": {"Ni1": -0.04, "C2": 0.02, "C6": 0.52, "O8": -1.25, "C9": 0.3, "N12": -0.94, "C13": 0.31, "C17": 0.3, "C21": -0.01, "C25": 0.34, "O26": -1.26, "C27": 0.29, "N30": -1.11, "C31": 0.28, "C35": 0.27}, "work_function_eV": {"clean": 4.87, "with_it": 3.46}, "d_band_centre_of_the_bonded_atoms_when_clean_eV": -1.54, "moment_of_the_cell_μB": 0.79, "largest_move_of_a_slab_atom_Å": 0.23, "wavenumbers_cm-1": "59 63 71 81 92 96 116 127 136 156 165 176 182 189 214 222 229 234 241 247 262 276 283 298 307 316 342 349 368 413 415 452 464 473 505 516 532 558 575 789 821 832 860 902 905 927 929 985 988 992 1006 1022 1029 1052 1068 1078 1084 1113 1123 1141 1157 1167 1176 1222 1226 1255 1279 1291 1308 1327 1341 1349 1356 1376 1389 1396 1403 1410 1412 1418 1421 1423 1426 1433 1437 1439 1441 1442 1445 1447 1454 2819 2863 2881 2883 2888 2892 2896 2903 2917 2935 2975 2976 2984 2993 2996 3005 3005 3009 3010 3029 3040 3052 3053", "structure_Å": "Ni1 0.00 0.00 1.63; C2 2.55 -2.53 3.79; H3 3.25 -1.71 4.01; H4 2.38 -3.11 4.71; H5 3.03 -3.18 3.04; C6 1.25 -1.98 3.23; H7 0.55 -2.82 3.01; O8 1.50 -1.25 2.03; C9 0.57 -1.02 4.19; H10 1.29 -0.21 4.43; H11 0.28 -1.52 5.14; N12 -0.62 -0.38 3.57; C13 -1.00 0.82 4.33; H14 -1.30 0.55 5.36; H15 -1.83 1.33 3.82; H16 -0.15 1.51 4.38; C17 -1.76 -1.31 3.55; H18 -2.04 -1.61 4.58; H19 -2.62 -0.82 3.06; H20 -1.52 -2.21 2.96; C21 0.15 3.91 2.63; H22 0.85 3.15 2.23; H23 0.65 4.89 2.60; H24 -0.02 3.64 3.69; C25 -1.18 3.93 1.86; O26 -1.68 2.61 1.69; C27 -2.11 4.77 2.74; H28 -1.69 5.79 2.78; H29 -2.10 4.36 3.77; N30 -3.53 4.88 2.33; C31 -4.11 6.09 2.94; H32 -3.61 6.97 2.52; H33 -5.18 6.15 2.67; H34 -3.99 6.06 4.03; C35 -4.29 3.71 2.84; H36 -3.88 2.78 2.43; H37 -5.35 3.81 2.56; H38 -4.22 3.69 3.95; Al(s) 1.28 -1.58 0.21; Al(s) -1.12 1.71 0.20; Ni(s) -1.24 -0.78 -0.20; Ni(s) 1.26 1.02 -0.21; Ni(s) -1.10 4.46 -0.08; Al(s) -3.52 5.11 0.17"}}, "notes": ["Whatever has over nine atoms other than H is in a wider cell than the rest. Each energy is taken against its own cell's clean slab.", "Another path has a saddle in rev-vdW-DF2, at +0.06 eV from this top."], "run_times": ["a search for a fragment's poses with the learned potential PET-MAD (150 atoms): 1,521 s on 16 vCPUs (AMD EPYC).", "a search for a step's saddles with the learned potential PET-MAD (150 atoms): 1,869 s on 16 vCPUs (AMD EPYC).", "rev-vdW-DF2 search for a saddle and its ends in our DFT code, with the learned potential PET-MAD choosing the steps, 2 runs (150 atoms): 1,901 to 5,475 s each on 16 vCPUs (AMD EPYC).", "rev-vdW-DF2 relaxation of a slab in our DFT code (112 atoms): 39 s on 16 vCPUs (AMD EPYC).", "rev-vdW-DF2 single point on a slab in our DFT code, with a search for lower electronic states, 2 runs (112 atoms): 30 to 340 s each on 16 vCPUs (AMD EPYC).", "r²SCAN+rVV10 single point on a slab in our DFT code, with a search for lower electronic states (112 atoms): 181 s on 16 vCPUs (AMD EPYC).", "optB88-vdW single point on a slab in our DFT code, with a search for lower electronic states (112 atoms): 49 s on 16 vCPUs (AMD EPYC).", "RPBE single point on a slab in our DFT code, with a search for lower electronic states (112 atoms): 39 s on 16 vCPUs (AMD EPYC).", "searches for saddles and their ends with a learned potential, and not DFT (150 atoms): 30 s on one shared H100.", "rev-vdW-DF2 single point on a slab in our DFT code, with a search for lower electronic states (150 atoms): 315 s on 32 vCPUs (Intel Xeon).", "r²SCAN+rVV10 single point on a slab in our DFT code, with a search for lower electronic states (150 atoms): 320 s on 32 vCPUs (AMD EPYC).", "optB88-vdW single point on a slab in our DFT code, with a search for lower electronic states (150 atoms): 269 s on 32 vCPUs (AMD EPYC).", "RPBE single point on a slab in our DFT code, with a search for lower electronic states (150 atoms): 215 s on 32 vCPUs (Intel Xeon).", "rev-vdW-DF2 force constants of an adsorbate by finite differences in our DFT code, 7 runs (150 atoms): 1,716 to 2,542 s each on 16 vCPUs (AMD EPYC)."]}